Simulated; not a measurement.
{"formula": "GaF3", "space_group": "R-3c", "property": "relaxed structure and ground state", "method": {"name": "RPBE", "program": "dft", "in_general": "The crystal is relaxed with density functional theory in a plane-wave PAW code, using RPBE, a GGA functional, with spin. DFT starts from a learned potential's guess (PET-MAD or PET-OMat) where that lies near the starting structure, and from the starting structure too where the guess goes far. A few collinear magnetic orders are tried wherever a moment survives, and the relaxation keeps the starting symmetry unless such an order lowers it. All this is at 0 K, for perfectly ordered crystals, without zero-point energy, spin–orbit coupling, a Hubbard U or long-range dispersion forces."}, "values": {"volume_Å3_per_atom": 13.3, "density_g_per_cm3": 3.95, "formation_energy_eV_per_atom": -2.479, "band_gap_eV": 4.39, "least_direct_gap_eV": 4.39, "magnetic_order": "none"}, "structure": {"cell": {"a": 5.247, "c": 13.39}, "sites": [["Ga", "6b", 0, 0, 0], ["F", "18e", 0.4101, 0, 0.25]], "relaxed_in": "RPBE", "starting_structure": "a measured one from the Crystallography Open Database", "before_relaxation": {"space_group": "R-3c", "cell": {"a": 5.012, "c": 12.99}, "sites": [["Ga", "6b", 0, 0, 0], ["F", "18e", 0.3924, 0, 0.25]]}}, "measured": ["Measured at an unlisted temperature: a = 5.012 Å and c = 12.990 Å (Zeitschrift für Kristallographie - New Crystal Structures 216, 18, 2001; COD 8100893). The relaxed volume is 13.0% larger. In the measured cell, the relaxed fractional coordinates put every atom within 0.09 Å of its measured place."], "notes_on_the_results": {"notes": ["Relaxed GaF₃: space group R-3c, 8 atoms in the primitive cell, 13.30 Å³ per atom, 3.95 g/cm³", "Neighbours: Ga has 6 F at 1.94 Å [GaF₆ octahedron]. F has 2 Ga at 1.94 Å (152° apart). The shortest Ga–Ga distance is 3.76 Å.", "Formation energy: −2.479 eV per atom, from α-Ga (space group Cmce) and F₂ molecules.", "Magnetism: no moments survive from a start with parallel spins.", "Band gap (RPBE): 4.39 eV, direct, at Γ."]}, "run_times": {"this_calculation": ["RPBE single point, 2 runs (8 atoms): 3 s (7×7×7 k-mesh) and 6 s (100 k-points, spin-polarised) on 4 vCPUs.", "RPBE relaxation, 2 runs (8 atoms): 6 s (108 k-points, 2 steps) and 14 s (100 k-points, 9 steps) on 4 vCPUs.", "RPBE single point with band energies, 2 runs (8 atoms, 108 k-points): 4 s (bands at 3 k-points) and 7 s (bands at 65 k-points) on 4 vCPUs (Intel Xeon).", "Together these used 2.7 vCPU-minutes."]}}